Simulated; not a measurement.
{"formula": "Ag3SbSe2S2", "space_group": "C2", "property": "point defect", "of": {"defect": "F on S's site"}, "method": {"name": "r²SCAN+rVV10 supercell at one k-point, searched from several starting structures in PBEsol, corrected for its size, and set against HSE06's band edges", "program": "VASP 6.6.1, with our DFT code for the band edges and the permittivity, and pydefect 0.10.1 for the correction"}, "notes": ["Charges from +1 to −1 were calculated, in a supercell of 48 atoms whose images lie 10.7 Å apart. There, at one mean-value k-point, away from Γ, VASP relaxed twelve defect structures with PBEsol, and then, with r²SCAN+rVV10, the best at each charge that the defect held. A relaxation stops, often at its first step in the second functional, once it is predicted to gain under 4 meV more in the first or 8 meV in the second, and that gain is counted. One that runs out of steps may have up to 50 meV left. The size correction (after Kumagai and Oba) uses a static permittivity of 10.7 to 14.6 by axis.", "F₂ is taken as no richer than at 1000 K and 1 bar, and all else is at 0 K.", "Only the nearest neighbours are listed, so longer bonds may be left out.", "The remaining notes are on the crystal's structure and ground state.", "r²SCAN+rVV10 puts Cu's and Ag's filled d levels too high, so such a compound's gap is typically 0.6 to 1.1 eV too narrow, and can close."], "caution": "Some of these results are doubtful; see the notes after them.", "structure": {"cell": {"a": 12.639, "b": 5.698, "c": 6.149, "beta": 118.61}, "sites": [["Ag", "2a", 0, 0, 0], ["Ag", "4c", 0.2191, 0.3434, 0.2694], ["Sb", "2b", 0, 0.4438, 0.5], ["Se", "4c", 0.1435, 0.169, 0.8354], ["S", "4c", 0.1099, 0.6717, 0.3511]], "relaxed_in": "r²SCAN+rVV10", "starting_structure": "a calculated one from the Open Quantum Materials Database"}, "values": {"host_band_gap_eV": 1.08, "stable_charges": [1, -1], "further_charges_may_be_stable": true, "transition_levels": [{"charges": "+1/-1", "above_valence_band_eV": null, "below_conduction_band_eV": null}], "formation_energy_with_fermi_level_at_valence_band_top_eV": {"+1": 0.57, "-1": 1.72}, "formation_energy_with_fermi_level_in_mid_gap_eV": 1.11, "growth_for_these_energies": {"favours_the_defect": "most", "chemical_potentials_from_elements_at_0_K_eV": {"F": -3.13, "S": -0.11}, "in_equilibrium_with": ["the phases into which the crystal would decompose, in its place", "solid AgSe₂ (structure by analogy)", "solid AgSbSe₂ (structure by analogy)", "solid Ag₂Se from the Materials Project", "solid SbF₃ from the Materials Project", "solid AgSbS₂ from the Materials Project"]}}, "ground_state": {"method": "r²SCAN+rVV10", "program": "our DFT code", "energy_above_hull_meV_per_atom": 42, "magnetic_order": "none"}, "notes_on_the_results": {"notes": ["Aligned by the mean electrostatic potential, HSE06's valence-band top lies 0.38 eV below r²SCAN+rVV10's, and its conduction-band bottom 0.17 eV above r²SCAN+rVV10's, whose gap is 0.53 eV with the supercell's settings. These values leave out spin–orbit coupling, which hardly changes the ground state's gap. Unless it is said below, a deep level stays put while those edges move, so its depth changes by that edge's shift.", "It isn't clear whether one of its orbitals shifts with a band edge from r²SCAN to HSE06, which leaves its donor level and its acceptor level unsettled.", "At a charge of +1, it has 1 Sb at 1.95 Å, where S had 1 Sb at 2.38 Å and 3 Ag at 2.50 to 2.69 Å (of which 3 Ag are now 2.80 to 3.39 Å away), and lies 0.7 Å off the site, and one Ag atom has moved 0.7 Å away from the defect's site. At a charge of −1, it has 3 Ag at 2.29 to 2.39 Å, where S had 1 Sb at 2.38 Å and 3 Ag at 2.50 to 2.69 Å (of which 1 Sb is now 2.84 Å away), and lies 0.8 Å off the site.", "These energies put the crystal 42 meV per atom above its competing phases of other formulas, so it is taken as level with them, which narrows the chemical potentials' range or fixes them.", "At a charge of 0 the defect can capture an electron from the conduction-band bottom, which frees 0.64 eV. Its luminescence isn't settled, since its level (0/−1) turns on whether one of its orbitals moves with a band edge, which is in doubt, so these numbers are only for information. The atoms then move, by 10.9 amu^½ Å in mass-weighted distance, and give 0.57 eV to phonons, so the emission peaks at 0.07 eV. Of that relaxation, 0.05 eV is the correction for the cell's size, mostly for the ions' polarisation beyond it. The motion and its forces are only those within the cell. By the forces that set off that motion, the phonons' mean energy is 21 meV, and so the Huang–Rhys factor is 27. That makes the band 0.26 eV wide at half its height in the cold, and 0.41 eV at 300 K. The two states' parabolas cross 0.00 eV up, which is the classical barrier to capture without light. Any error in HSE06's gap passes into these energies. This capture is at the level (0/−1), 0.44 eV above the valence-band top and 0.64 eV below the conduction-band bottom. That isn't among the levels above, since the state at a charge of 0 misses being stable by 0.14 eV where it comes nearest. In that state, with one unpaired electron and 63% of the atoms' spin on one S, one Se, one Sb and one F, it has 1 Sb at 2.18 Å and 2 Ag at 2.37 to 2.47 Å, where S had 1 Sb at 2.38 Å and 3 Ag at 2.50 to 2.69 Å (of which 1 Ag is now 3.92 Å away), and lies 0.9 Å off the site.", "Not every starting structure settled in the search for a distortion that traps an electron at a charge of +1, so a lower state at a charge of 0 may have been missed.", "These numbers aren't settled, and are only for information. With the Fermi level at the valence-band top, the formation energy came out at 1.28 eV at a charge of 0. Counted from the valence-band top, the runs put the level (+1/−1) at 0.58 eV.", "The remaining notes are on the crystal's structure and ground state.", "The crystal's relaxation moved far from the starting structure."], "on_the_method": {"known_error": "Twenty donors' levels were 0.15 eV from measured ones on average, but the seven deeper than 0.1 eV were 0.4 off and the worst 1.4; formation energies were 0.5 eV off for Schottky and Frenkel pairs, nearly all in halides, and a like calculation of neutral oxygen vacancies was 0.8 eV off."}}, "run_times": {"this_property": ["Our DFT code, r²SCAN single point, 2 runs (8 atoms): 22 s (200 k-points) and 46 s (48 k-points) on 4 vCPUs.", "Our DFT code, r²SCAN single point with band energies (8 atoms, 120 k-points, bands at 172 k-points): 19 s on 16 vCPUs (AMD EPYC).", "Our DFT code, r²SCAN single point with band energies (8 atoms, 120 k-points, bands at 5 k-points): 25 s on 4 vCPUs (AMD EPYC).", "Our DFT code, HSE06 single point with band energies (8 atoms, 75 k-points, bands at 2 k-points): 96 s on 16 vCPUs (AMD EPYC).", "Our DFT code, r²SCAN single point with band energies (8 atoms, 5×5×5 k-mesh, bands at 4 k-points): 16 s on 4 vCPUs (AMD EPYC).", "Our DFT code, r²SCAN DFPT Γ-point phonons, permittivity and Born charges with their ground state (8 atoms, 200 k-points, further k-points of its own for the field's response): 2.3 min on 16 vCPUs (AMD EPYC).", "pydefect, finite-size charge corrections, 23 runs: 2 to 4 s each on 4 vCPUs (AMD EPYC), summing to 62 s.", "Its runs, timed or not, include those on the perfect crystal, and any on an element, but not those behind its hull of competing phases."]}}